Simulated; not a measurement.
{"material": "Mo(110) on Ta-ended Ta₂N(0001) (ε-Fe₂N structure)", "family": "metal films on conducting carbides and nitrides", "design": {"metal": "Mo(110)", "substrate": "Ta2N(0001):Ta"}, "interface": "Mo(110) on Ta-ended Ta₂N(0001) (ε-Fe₂N structure)", "metal_structure": "bcc", "model": "A clean film on a clean face, at 0 K. It is strained to a common cell with at least six of its atoms to a layer, and never to a smaller one or a multiple of that, even where the two lattices match, so it usually meets the face at many different sites. The work of adhesion is the work to part them, or twice the metal's surface energy if that is less. The contact angle follows from it by the Young–Dupré equation.", "method": "r²SCAN+rVV10 with PAW at 450 eV, in the DFT code. The learned potential PET-MAD searched for the face's reconstruction and the film's placing, and DFT relaxed the lowest that it found, with the ceramic's lower half held and the film's outer layers rigid. There is no dipole correction. Each material's crystal and surface energy, and an insulator's band edges, were calculated once beforehand, and aren't among this design's timed runs.", "check_against_measurements": {"summary": "The work of adhesion was compared with published wetting, mostly read at second hand (Samsonov 1980, Xiao 1996, Nicholas 1998, Frage 2002, and others). Nearly all is of liquid drops, whose works were divided by 0.78, the median ratio of the liquids' measured tensions to the calculated surface energies. Only six pairs on these crystals were scored, too few for a verdict. Changes between Ag, Cu, Co and Ni on TiN were 0.89 J/m² off, against 1.68 for predicting none. The one change of substrate was 2.7 J/m² off, against a single doubtful angle for Co on ZrN, so the least change is supported only for a change of metal. On TiN and TiC, Ag, Cu, Co and Sn came out 0.5 to 1.2 J/m² too high. Pairs that reacted in the laboratory or were disputed were left out, though some are allowed here, such as Co on TiC. The angle was not scored, and the height is unchecked. Those six are all on the rock salt structure. Two that were found later, Cu on Mo₂C and Ag on Ti₂SnC, were missed by 0.1 and 0.2 J/m². The second was calculated to wet fully, so its value is just twice silver's surface energy. The other structures are unchecked, as are films of Sb, Bi and compounds.", "properties": {"work of adhesion": {"bar": "missed, with an error in a change of 1.30 J/m² where at most 0.45 was allowed, on 4 independent changes where 8 were needed", "least_change_taken_as_resolved": "1.5 J/m²"}}}, "warnings": ["This face's ending names its highest atoms, or an ionic crystal's highest cation, which needn't make up its whole outer plane."], "work_of_adhesion_J_per_m2": 6.36, "work_to_part_J_per_m2": 6.36, "work_to_part_before_sides_relax_J_per_m2": 6.61, "work_to_part_by_PET_MAD_J_per_m2": 5.83, "given_back_as_sides_relax_J_per_m2": {"film": 0.12, "ceramic": 0.14}, "contact_angle_degrees": 28, "metal_surface_energy_J_per_m2": 3.37, "ceramic_surface_energy_mean_of_both_faces_J_per_m2": 3.24, "first_layer_above_highest_ceramic_atom_angstrom": 2.25, "first_layer_to_nearest_ceramic_atom": {"Mo–Ta": {"least_angstrom": 2.69, "mean_angstrom": 2.74, "film_atoms": 10, "film_atoms_near_the_least": 10, "near_means_within_angstrom": 0.35}, "Mo–N": {"least_angstrom": 3.61, "mean_angstrom": 4.06, "film_atoms": 10, "film_atoms_near_the_least": 4, "near_means_within_angstrom": 0.35}}, "in_the_top_angstrom_of_a_cell_of_the_bare_face": "3 Ta", "area_angstrom2": 72.4, "film_principal_strains": [0.0284, 0.0076], "angle_as_laid_between_film_shortest_in_plane_bond_and_face_shortest_repeat_degrees": 19.1, "k_mesh": [5, 2, 1], "crystals": ["Ta₂N is indexed in P-31m, with a = 5.279 Å, c = 4.921 Å, as DFT relaxed it. It started from the Materials Project's entry mp-1079438, which PET-MAD relaxed first."], "structure_relaxed_by_PET_MAD": {"cell_angstrom": [[5.279, 0.0, 0.0], [-2.639, 13.715, 0.0], [0.0, 0.0, 28.264]], "elements": ["Ta", "Ta", "Ta", "Ta", "Ta", "Ta", "Ta", "Ta", "Ta", "N", "N", "N", "Ta", "Ta", "Ta", "Ta", "Ta", "Ta", "Ta", "Ta", "Ta", "N", "N", "N", "N", "N", "N", "Ta", "Ta", "Ta", "Ta", "Ta", "Ta", "Ta", "Ta", "Ta", "N", "N", "N", "Ta", "Ta", "Ta", "Ta", "Ta", "Ta", "Ta", "Ta", "Ta", "N", "N", "N", "N", "N", "N", "Mo", "Mo", "Mo", "Mo", "Mo", "Mo", "Mo", "Mo", "Mo", "Mo", "Mo", "Mo", "Mo", "Mo", "Mo", "Mo", "Mo", "Mo", "Mo", "Mo", "Mo", "Mo", "Mo", "Mo", "Mo", "Mo", "Mo", "Mo", "Mo", "Mo", "Mo", "Mo", "Mo", "Mo", "Mo", "Mo", "Mo", "Mo", "Mo", "Mo"], "positions_angstrom": [[1.471, 6.039, 13.829], [-0.61, 10.835, 13.821], [4.392, 1.558, 13.811], [-0.993, 7.681, 13.81], [1.951, 12.289, 13.883], [1.607, 3.037, 13.841], [1.886, 9.256, 13.83], [1.84, 0.122, 13.799], [-1.12, 4.52, 13.896], [0.067, 9.147, 12.634], [-2.603, 13.751, 12.536], [2.531, 4.579, 12.555], [0.911, 7.651, 11.37], [-1.755, 12.195, 11.363], [3.455, 3.055, 11.377], [3.495, 6.098, 11.421], [0.898, 10.645, 11.336], [0.853, 1.5, 11.307], [-1.676, 9.159, 11.364], [3.538, -0.02, 11.359], [0.824, 4.568, 11.354], [2.661, 7.627, 10.118], [0.003, 12.187, 10.102], [-0.04, 3.051, 10.107], [-0.02, 6.116, 10.12], [2.662, 10.663, 10.106], [2.646, 1.517, 10.104], [1.76, 6.095, 8.859], [-0.879, 10.667, 8.859], [4.4, 1.523, 8.859], [-0.879, 7.62, 8.859], [1.76, 12.192, 8.859], [1.76, 3.049, 8.859], [1.759, 9.143, 8.859], [1.759, 0.0, 8.859], [4.398, 4.572, 8.859], [0.0, 9.143, 7.675], [-2.639, 13.715, 7.675], [2.64, 4.571, 7.675], [0.904, 7.578, 6.427], [-1.736, 12.15, 6.427], [3.543, 3.007, 6.427], [3.543, 6.136, 6.427], [0.903, 10.707, 6.427], [0.903, 1.564, 6.427], [3.474, 9.143, 6.427], [3.474, -0.0, 6.427], [0.834, 4.572, 6.427], [2.64, 7.62, 5.5], [0.001, 12.191, 5.5], [0.001, 3.048, 5.5], [0.0, 6.095, 5.5], [2.64, 10.667, 5.5], [2.64, 1.524, 5.5], [5.347, 3.579, 16.113], [8.191, 2.206, 16.071], [4.802, 6.31, 16.19], [7.732, 4.949, 16.178], [4.098, 9.053, 16.186], [7.102, 7.683, 16.118], [3.516, 11.767, 16.114], [6.415, 10.432, 16.194], [3.109, 14.536, 16.087], [5.936, 13.145, 16.073], [6.702, 2.869, 18.3], [4.304, 1.5, 18.29], [6.18, 5.625, 18.333], [3.803, 4.237, 18.326], [5.608, 8.367, 18.358], [3.261, 6.993, 18.36], [5.057, 11.121, 18.326], [2.682, 9.732, 18.34], [4.548, 13.852, 18.292], [2.158, 12.492, 18.31], [5.223, 3.563, 20.541], [8.127, 2.192, 20.541], [4.695, 6.306, 20.541], [7.599, 4.935, 20.541], [4.168, 9.049, 20.541], [7.071, 7.678, 20.541], [3.64, 11.792, 20.541], [6.543, 10.421, 20.541], [3.112, 14.535, 20.541], [6.015, 13.164, 20.541], [6.675, 2.878, 22.764], [4.3, 1.506, 22.764], [6.147, 5.621, 22.764], [3.772, 4.249, 22.764], [5.619, 8.364, 22.764], [3.244, 6.992, 22.764], [5.091, 11.107, 22.764], [2.716, 9.735, 22.764], [4.564, 13.85, 22.764], [2.188, 12.478, 22.764]]}, "structure_relaxed_by_DFT": {"cell_angstrom": [[5.279, 0.0, 0.0], [-2.639, 13.715, 0.0], [0.0, 0.0, 28.264]], "elements": ["Ta", "Ta", "Ta", "Ta", "Ta", "Ta", "Ta", "Ta", "Ta", "N", "N", "N", "Ta", "Ta", "Ta", "Ta", "Ta", "Ta", "Ta", "Ta", "Ta", "N", "N", "N", "N", "N", "N", "Ta", "Ta", "Ta", "Ta", "Ta", "Ta", "Ta", "Ta", "Ta", "N", "N", "N", "Ta", "Ta", "Ta", "Ta", "Ta", "Ta", "Ta", "Ta", "Ta", "N", "N", "N", "N", "N", "N", "Mo", "Mo", "Mo", "Mo", "Mo", "Mo", "Mo", "Mo", "Mo", "Mo", "Mo", "Mo", "Mo", "Mo", "Mo", "Mo", "Mo", "Mo", "Mo", "Mo", "Mo", "Mo", "Mo", "Mo", "Mo", "Mo", "Mo", "Mo", "Mo", "Mo", "Mo", "Mo", "Mo", "Mo", "Mo", "Mo", "Mo", "Mo", "Mo", "Mo"], "positions_angstrom": [[1.505, 6.083, 13.777], [-0.617, 10.852, 13.777], [4.381, 1.572, 13.78], [-0.99, 7.669, 13.771], [1.939, 12.291, 13.845], [1.606, 3.033, 13.8], [1.924, 9.278, 13.794], [1.852, 0.122, 13.773], [-1.061, 4.548, 13.826], [0.071, 9.156, 12.608], [-2.599, 13.755, 12.528], [2.543, 4.573, 12.534], [0.906, 7.638, 11.38], [-1.746, 12.178, 11.366], [3.478, 3.03, 11.385], [3.506, 6.107, 11.403], [0.914, 10.672, 11.343], [0.874, 1.516, 11.326], [-1.713, 9.156, 11.366], [3.522, -0.025, 11.368], [0.822, 4.563, 11.362], [2.654, 7.621, 10.122], [0.006, 12.189, 10.103], [-0.028, 3.048, 10.116], [-0.015, 6.111, 10.129], [2.659, 10.668, 10.101], [2.649, 1.517, 10.11], [1.76, 6.095, 8.859], [-0.879, 10.667, 8.859], [4.4, 1.523, 8.859], [-0.879, 7.62, 8.859], [1.76, 12.192, 8.859], [1.76, 3.049, 8.859], [1.759, 9.143, 8.859], [1.759, 0.0, 8.859], [4.398, 4.572, 8.859], [0.0, 9.143, 7.675], [-2.639, 13.715, 7.675], [2.64, 4.571, 7.675], [0.904, 7.578, 6.427], [-1.736, 12.15, 6.427], [3.543, 3.007, 6.427], [3.543, 6.136, 6.427], [0.903, 10.707, 6.427], [0.903, 1.564, 6.427], [3.474, 9.143, 6.427], [3.474, -0.0, 6.427], [0.834, 4.572, 6.427], [2.64, 7.62, 5.5], [0.001, 12.191, 5.5], [0.001, 3.048, 5.5], [0.0, 6.095, 5.5], [2.64, 10.667, 5.5], [2.64, 1.524, 5.5], [5.346, 3.585, 16.091], [8.196, 2.224, 16.047], [4.779, 6.308, 16.144], [7.721, 4.964, 16.12], [4.09, 9.066, 16.148], [7.086, 7.671, 16.071], [3.509, 11.77, 16.078], [6.407, 10.416, 16.145], [3.109, 14.538, 16.051], [5.93, 13.148, 16.044], [6.694, 2.866, 18.257], [4.302, 1.502, 18.247], [6.181, 5.622, 18.282], [3.802, 4.238, 18.275], [5.606, 8.363, 18.313], [3.261, 6.995, 18.32], [5.061, 11.124, 18.28], [2.681, 9.734, 18.293], [4.551, 13.857, 18.247], [2.166, 12.49, 18.26], [5.221, 3.564, 20.466], [8.124, 2.193, 20.466], [4.693, 6.307, 20.466], [7.596, 4.936, 20.466], [4.165, 9.05, 20.466], [7.068, 7.679, 20.466], [3.637, 11.793, 20.466], [6.54, 10.422, 20.466], [3.109, 14.536, 20.466], [6.013, 13.165, 20.466], [6.672, 2.879, 22.688], [4.297, 1.507, 22.688], [6.144, 5.622, 22.688], [3.769, 4.25, 22.688], [5.617, 8.365, 22.688], [3.241, 6.993, 22.688], [5.089, 11.108, 22.688], [2.713, 9.736, 22.688], [4.561, 13.851, 22.688], [2.185, 12.479, 22.688]]}, "run_times": ["search of a film's placings with PET-MAD (94 atoms): 80 s on 16 vCPUs (AMD EPYC).", "r²SCAN+rVV10 relaxation of a slab, 5 runs (40 to 94 atoms): 28 to 514 s each on 16 vCPUs (AMD EPYC)."]}